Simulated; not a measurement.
{"formula": "FeAuBr5", "space_group": "C2/c", "property": "Bader charges", "method": {"name": "r²SCAN+U+rVV10 (U = 2.5 eV on Fe), with Bader's analysis of the density", "program": "our DFT code", "known_error": "In our tests on over 100 crystals, our DFT code's and VASP's mean charges of an element differed by 0.01 e in the median, and by about 0.3 e at most, in perchlorates, where our DFT code's match a calculation with all the electrons."}, "notes": ["Sites are numbered by element in the order of the structure's list, and are given only where an element's atoms differ by 0.05 e or more.", "A Bader charge is not an oxidation state: in a salt it's usually smaller, and in an alloy it also counts how the atoms share the space.", "Our own script averages the atoms' charges, and gives any maximum of the density on a bond between two like atoms of a non-metal or metalloid to those atoms.", "Electrons between the atoms, as in an electride, count as an atom's unless the density has a maximum there.", "The values leave out spin–orbit coupling.", "The remaining notes are on the crystal's structure and ground state.", "r²SCAN+U+rVV10 can choose the wrong magnetic order, or give one to a crystal that really has none."], "caution": "The crystal's structure or ground state is in some doubt; see the notes after the results.", "values": {"mean_charges_e": {"Fe": 1.4, "Au": 0.47, "Br": -0.37}, "charges_of_unlike_sites_e": {"Br1": -0.3, "Br2": -0.47, "Br3": -0.31}, "mean_basin_volumes_Å3": {"Fe": 12.7, "Au": 23.7, "Br": 36.1}}, "structure": {"cell": {"a": 9.431, "b": 10.518, "c": 10.341, "beta": 122.11}, "sites": [["Fe", "4e", 0, 0.4405, 0.25], ["Au", "4a", 0, 0, 0], ["Br", "4e", 0, 0.9565, 0.25], ["Br", "8f", 0.0385, 0.3229, 0.4529], ["Br", "8f", 0.2199, 0.3986, 0.8514]], "relaxed_in": "r²SCAN+U+rVV10 (U = 2.5 eV on Fe)", "starting_structure": "a calculated one from the Alexandria database"}, "ground_state": {"method": "r²SCAN+U+rVV10", "program": "our DFT code", "energy_above_hull_meV_per_atom": 105, "magnetic_order": "antiferromagnetic"}, "notes_on_the_results": {"notes": ["The remaining notes are on the crystal's structure and ground state.", "The crystal's relaxation moved far from the starting structure.", "The crystal comes out as a metal with its U, which suits insulators: a U favours moments, and an order of charges or orbitals that would open a gap can be missed."]}, "run_times": {"this_property": ["Our DFT code, r²SCAN+U+rVV10 single point with Bader charges (28 atoms, 120 k-points, spin-polarised): 3.5 min on 16 vCPUs (Intel Xeon)."]}}